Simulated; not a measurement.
{"formula": "BiIn2SbO8", "space_group": "Cmmm", "property": "Mössbauer parameters", "of": {"nucleus": "121Sb"}, "method": {"name": "r²SCAN", "program": "dft", "known_error": "In our tests its isomer shifts missed 16 measured ones by 0.5 mm/s on average, and its quadrupole couplings missed 83 measured ones of various elements, three of them Sb's, by 10% in the median."}, "notes": ["The parameters are for atoms at rest. Velocities are for the γ ray of 37.13 keV. The coupling is eQVzz, for the ground level's tabulated quadrupole moment Q of −543 mb (Stone, IAEA, INDC(NDS)-0833, 2021).", "The isomer shift is against InSb, from the density at the nucleus by a straight line that is fitted to the measured shifts of 16 sites. In our tests that line put InSb itself at +0.47 mm/s, and not at zero. How well it ranks similar crystals hasn't been tested.", "Spin–orbit coupling is left out, which can move the gradients at and beside Bi, In and Sb. In our tests it moved some heavy elements' by next to nothing, and Bi's in Bi₂Se₃ by over half.", "Where the asymmetry is near 1, the signs and Vzz's axis say little.", "The remaining notes are on the crystal's structure and ground state.", "The gap of an oxide of Zn, Cd, In or tetravalent Sn in r²SCAN is often half the real one."], "values": {"sites": {"Sb": {"isomer_shift_mm_per_s": 7.99, "quadrupole_coupling_mm_per_s": -4.43, "Vzz_1e21_V_per_m2": 10.1, "asymmetry": 0.95, "Vzz_axis": "along b"}}}, "structure": {"cell": {"a": 6.72, "b": 6.997, "c": 6.54}, "sites": [["Bi", "2a", 0, 0, 0], ["In", "4l", 0, 0.5, 0.2563], ["Sb", "2d", 0, 0, 0.5], ["O", "4g", 0.3039, 0, 0], ["O", "4h", 0.2911, 0, 0.5], ["O", "8n", 0, 0.1865, 0.2625]], "relaxed_in": "r²SCAN", "starting_structure": "a calculated one from the Alexandria database"}, "ground_state": {"method": "r²SCAN", "program": "dft", "energy_above_hull_meV_per_atom": 31, "magnetic_order": "none"}, "notes_on_the_results": {"notes": ["By Löwdin's projections, Sb's valence shell holds 0.99 s and 1.74 p electrons, of which the p orbital along the axis of Vzz holds 0.57 electrons, and the two across it 0.59 each on average. These counts move charge from anions to cations, so they compare only between sites with like neighbours, and to about 0.03 electron. In our tests an imbalance of under 0.2 electron followed the gradient poorly. In a few test crystals an s electron was worth about −19 mm/s of shift, and a p electron +1."]}, "run_times": {"this_property": ["r²SCAN single point with electric field gradients (12 atoms, 256 k-points): 14 s on 4 vCPUs (AMD EPYC).", "r²SCAN single point (12 atoms, 256 k-points): 14 s on 4 vCPUs (AMD EPYC).", "Together these used 1.9 vCPU-minutes."]}}